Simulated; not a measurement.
{"formula": "ZnV3O8", "space_group": "Cm", "property": "Bader charges", "method": {"name": "r²SCAN+U (U = 1 eV on V), with Bader's analysis of the density", "program": "our DFT code", "known_error": "In our tests on over 100 crystals, our DFT code's and VASP's mean charges of an element differed by 0.01 e in the median, and by about 0.3 e at most, in perchlorates, where our DFT code's match a calculation with all the electrons."}, "notes": ["Sites are numbered by element in the order of the structure's list, and are given only where an element's atoms differ by 0.05 e or more.", "A Bader charge is not an oxidation state: in a salt it's usually smaller, and in an alloy it also counts how the atoms share the space.", "Our own script averages the atoms' charges, and gives any maximum of the density on a bond between two like atoms of a non-metal or metalloid to those atoms.", "The remaining notes are on the crystal's structure and ground state.", "r²SCAN+U can choose the wrong magnetic order, or give one to a crystal that really has none.", "A U can give moments to a compound with one d electron that really has none, as it does the metal SrVO₃, and VO₂, whose ions really pair."], "caution": "The crystal's structure or ground state is in some doubt; see the notes after the results.", "structure": {"cell": {"a": 12.074, "b": 3.658, "c": 6.478, "beta": 106.25}, "sites": [["Zn", "2a", 0, 0, 0], ["V", "2a", 0.101, 0, 0.5708], ["V", "2a", 0.2969, 0, 0.0177], ["V", "2a", 0.4005, 0, 0.5886], ["O", "2a", 0.0706, 0, 0.312], ["O", "2a", 0.1527, 0, 0.9408], ["O", "2a", 0.2511, 0, 0.6509], ["O", "2a", 0.339, 0, 0.3082], ["O", "2a", 0.4421, 0, 0.922], ["O", "2a", 0.566, 0, 0.6085], ["O", "2a", 0.8179, 0, 0.0102], ["O", "2a", 0.9429, 0, 0.6265]], "relaxed_in": "r²SCAN+U (U = 1 eV on V)", "starting_structure": "a calculated one from the Alexandria database"}, "values": {"mean_charges_e": {"Zn": 1.44, "V": 2.33, "O": -1.05}, "charges_of_unlike_sites_e": {"V1": 2.34, "V2": 2.38, "V3": 2.26, "O1": -0.88, "O2": -0.98, "O3": -1.06, "O4": -0.99, "O5": -1.2, "O6": -1.1, "O7": -1.05, "O8": -1.16}, "mean_basin_volumes_Å3": {"Zn": 8.9, "V": 6.7, "O": 13.4}}, "ground_state": {"method": "r²SCAN+U", "program": "our DFT code", "energy_above_hull_meV_per_atom": 62, "magnetic_order": "ferromagnetic", "kind_of_order_is_decided_in_this_method": false}, "notes_on_the_results": {"notes": ["The remaining notes are on the crystal's structure and ground state.", "The crystal lies 62 meV per atom above another structure of this formula, a measured one (COD 1525827) in space group Iba2.", "The magnetic order is undecided, since the lowest states are too close to rank with confidence."]}, "run_times": {"this_property": ["Our DFT code, r²SCAN+U single point with Bader charges (12 atoms, 288 k-points, spin-polarised): 34 s on 16 vCPUs (AMD EPYC)."]}}